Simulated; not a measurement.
{"formula": "CsKOsBr6", "space_group": "C2", "property": "relaxed structure and formation energy", "method": {"name": "r²SCAN+rVV10", "program": "dft"}, "notes": ["A learned potential took the relaxation's first steps, and DFT finished it. No distortion of lower symmetry was looked for, except any that an order of spins or orbitals brings, so the crystal may be unstable against one.", "The values with spin–orbit coupling rest on a further run, with no atom moved and the spins started along c. All the others leave it out.", "The hull is built from a list of measured and predicted phases of these elements, in the same method. Most of those were relaxed by a learned potential and then loosely by DFT, which in a few left the potential's cell as it was.", "In our tests the cohesive energies of 22 transition metals missed by 0.4 eV per atom on average, and a compound carries its elements' errors in proportion.", "A label such as Br1 counts that element's sites, in the structure's order.", "The formation energy is relative to bcc Cs, bcc K, hcp Os and solid Br₂.", "Our list of phases has no other structure of this formula, so none was compared.", "Its gap is called direct or indirect in the zone of the magnetic cell, which is twice as large as the crystal's primitive cell and folds its bands.", "Without a U, the gap in r²SCAN+rVV10 of a compound with moments on an open d shell can be several times too narrow.", "The magnetic orders were compared without spin–orbit coupling, which is strong on Os, and can change which is lowest.", "r²SCAN+rVV10 can choose the wrong magnetic order, or give one to a crystal that really has none."], "caution": "Some of these results are doubtful; see the notes after them.", "values": {"formation_energy_eV_per_atom": -0.97, "energy_above_hull_meV_per_atom": 121, "cohesive_energy_eV_per_atom": 3.1, "band_gap_eV": 0.56, "gap_is_direct": true, "least_direct_gap_eV": 0.56, "density_g_per_cm3": 4.04, "volume_Å3_per_atom": 38.44, "magnetic_order": "antiferromagnetic", "kind_of_order_is_decided_in_this_method": true, "net_moment_μB_per_formula_unit": 0.0, "formation_energy_with_spin_orbit_eV_per_atom": -0.977, "band_gap_with_spin_orbit_eV": 0.56, "dimensions_of_bonding": 3, "is_polar": true, "nearest_neighbours_Å": {"Os–Br": 2.48, "K–Br": 3.22, "Cs–Br": 3.46}, "neighbours": {"Cs": "8 Br at 3.46 to 4.23 Å", "K": "8 Br (6 at 3.22 to 3.36 and 2 at 4.12 Å)", "Os": "6 Br (2 at 2.48, 2 at 2.49 and 2 at 2.52 Å) [OsBr₆ octahedron]", "Br1": "1 Os at 2.52 Å, 1 K at 3.23 Å and 2 Cs at 3.92 and 4.23 Å", "Br2": "1 Os at 2.48 Å, 2 K at 3.36 and 4.12 Å and 1 Cs at 3.51 Å", "Br3": "1 Os at 2.49 Å, 1 K at 3.22 Å and 1 Cs at 3.46 Å"}, "lowest_mixture_of_other_formulas": [{"formula": "Cs2OsBr6", "space_group": "I4/mmm", "share_of_atoms": 0.5, "formation_energy_eV_per_atom": -1.138, "structure_is_by_analogy": true}, {"formula": "K2OsBr6", "space_group": "I4/mmm", "share_of_atoms": 0.5, "formation_energy_eV_per_atom": -1.044, "structure_is_from": "the Materials Project"}], "energy_above_that_mixture_meV_per_atom": 121}, "structure": {"cell": {"a": 8.317, "b": 11.064, "c": 7.594, "beta": 98}, "sites": [["Cs", "2a", 0, 0, 0], ["K", "2b", 0, 0.71, 0.5], ["Os", "2b", 0, 0.2931, 0.5], ["Br", "4c", 0.1708, 0.2921, 0.2513], ["Br", "4c", 0.1732, 0.4511, 0.6626], ["Br", "4c", 0.1767, 0.1366, 0.6643]], "relaxed_in": "r²SCAN+rVV10", "before_relaxation": {"source": "a calculated one from the Alexandria database", "space_group": "P312", "cell": {"a": 7.899, "c": 7.22}, "sites": [["Cs", "1a", 0, 0, 0], ["K", "1d", "1/3", "2/3", 0.5], ["Os", "1f", "2/3", "1/3", 0.5], ["Br", "6l", 0.4101, 0.0729, 0.7028]]}}, "notes_on_the_results": {"notes": ["The crystal's relaxation began in space group P312 with 9 atoms in the primitive cell, and didn't keep that symmetry.", "By the formula's charges, its Os has four 5d electrons, and in an octahedron spin–orbit coupling usually leaves such an ion with no moment (J = 0). So the real crystal may well have no moments on Os, and no order of them. In our tests K₂OsBr₆ and Ba₂YIrO₆ kept their moments even with the coupling, though both are really non-magnetic (Warzanowski et al., doi:10.1103/PhysRevB.108.125120, 2023; and Hammerath et al., arXiv:1707.06027, 2017)."], "on_the_method": {"known_error": "On compounds with a large volume per atom in our tests, it missed measured formation enthalpies by 0.06 eV per atom and volumes by 1.7% on average. Its competing phases and elements may have used any of our builds. Put on one zero, their energies agreed within 0.13 meV per atom in nine of ten, but about one magnetic run in fifty ended in another state."}}, "run_times": {"relaxation_and_ground_state": ["The learned potential PET-MAD, first guess at the structure, which DFT may not use (9 atoms): 11 s on 4 vCPUs (Intel Xeon).", "r²SCAN+rVV10 single point, 5 runs (9 atoms, spin-polarised): from 47 s to 94 s (both of those: 96 k-points, light settings) on 4 vCPUs (Intel Xeon), summing to 5.6 min.", "r²SCAN+rVV10 single point, 2 runs (18 atoms, 48 k-points, spin-polarised, light settings): 14 to 18 s each on 16 vCPUs (Intel Xeon).", "r²SCAN+rVV10 relaxation, 2 runs (9 atoms, spin-polarised): 2.0 min (324 k-points, 2 steps) and 2.7 min (150 k-points, 8 steps) on 16 vCPUs (Intel Xeon).", "r²SCAN+rVV10 single point, 2 runs (9 atoms, 96 k-points, light settings): 30 s and 31 s (spin-polarised) on 4 vCPUs (Intel Xeon).", "r²SCAN+rVV10 single point, 8 runs (spin-polarised): from 14 s to 41 s (both of those: 9 atoms, 80 k-points, light settings) on 16 vCPUs (Intel Xeon), summing to 3.5 min.", "r²SCAN+rVV10 relaxation, 6 runs (spin-polarised): from 23 s (18 atoms, 30 k-points, 2 steps) to 12 min (18 atoms, 32 k-points, 17 steps) on 16 vCPUs (Intel Xeon), summing to 17 min.", "r²SCAN+rVV10 single point with band energies, 3 runs (18 atoms, spin-polarised): from 26 s (24 k-points, bands at 10 k-points) to 87 s (60 k-points, bands at 45 k-points) on 16 vCPUs (Intel Xeon), summing to 3.3 min.", "r²SCAN+rVV10+SOC single point with band energies (18 atoms, 24 k-points, bands at 10 k-points): 72 s on 16 vCPUs (Intel Xeon).", "Together these used 8.5 vCPU-hours."]}}